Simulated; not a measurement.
{"formula": "SrRh3C", "space_group": "Pm-3m", "property": "electric field gradients and quadrupole couplings", "method": {"name": "r²SCAN", "program": "dft", "known_error": "In our tests on 74 crystals, none a known magnet or with a U, 83 quadrupole couplings lay typically 10% from the measured ones, but small ones can be far off, and in four salts with nearly degenerate d orbitals Fe's Mössbauer splittings were mostly 1.6 to 3 times too large."}, "notes": ["The gradients are for atoms at rest. Vzz is the tensor's principal value of largest size.", "The gradients are those of the magnetic state, whose order, uneven filling of the orbitals or slight distortion can give a site a gradient or an asymmetry that the structure's symmetry forbids. Where it makes a site's atoms differ, the largest is given."], "caution": "Some of these results are doubtful; see the notes after them.", "values": {"sites": {"Sr": {"Vzz_1e21_V_per_m2": 0.0}, "Rh": {"Vzz_1e21_V_per_m2": 0.15, "asymmetry": 0.0, "Vzz_axis": "along ⟨100⟩ (towards a neighbouring C)"}, "C": {"Vzz_1e21_V_per_m2": 0.0}}}, "structure": {"cell": {"a": 4.21}, "sites": [["Sr", "1a", 0, 0, 0], ["Rh", "3c", 0, 0.5, 0.5], ["C", "1b", 0.5, 0.5, 0.5]], "relaxed_in": "r²SCAN", "starting_structure": "a calculated one from the Alexandria database"}, "ground_state": {"method": "r²SCAN", "program": "dft", "energy_above_hull_meV_per_atom": 59, "magnetic_order": "ferromagnetic", "kind_of_order_is_decided_in_this_method": false}, "notes_on_the_results": {"notes": ["At Rh, a coarser mesh of k-points changes the gradient by 13%.", "Among the atoms of Rh, Vzz lies along 3 different directions.", "By Löwdin's projections, Rh's d orbitals hold 8.26 electrons, and dxy + dx²−y² − (dxz + dyz)/2 − dz² is +0.59, with z along the axis of Vzz. These counts move charge from anions to cations, so they compare only between sites with like neighbours, and to about 0.03 electron. A positive imbalance makes Vzz more positive, but uneven p orbitals, which aren't counted, often outweigh it.", "The remaining notes are on the crystal's structure and ground state.", "The magnetic order is undecided, since the lowest states are too close to rank with confidence. DFT often gives a metal weak moments that the real one lacks, so this one's may not be real."]}, "run_times": {"this_property": ["r²SCAN single point with electric field gradients, 2 runs (5 atoms, spin-polarised): 28 s (5,324 k-points) and 58 s (2,916 k-points) on 4 vCPUs.", "r²SCAN single point (5 atoms, 1,372 k-points, spin-polarised): 32 s on 4 vCPUs (Intel Xeon).", "Together these used 7.9 vCPU-minutes."]}}